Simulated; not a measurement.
{"formula": "Y2CoRh", "space_group": "P4/mmm", "property": "optical response and colour of a metal", "method": {"name": "r²SCAN", "program": "dft", "known_error": "In our tests on 21 metals, its reflectance near 633 nm missed the measured one by 4 percentage points in the median, but by 19 to 28 in copper, TiN and AuAl₂, and in an earlier test by 38 in VN."}, "notes": ["The spectrum is that of independent particles, without local fields or spin–orbit coupling. The free electrons' damping isn't calculated, but taken as 0.1 eV. The transitions between bands are smeared by 0.1 eV, and their lifetimes, which would smooth peaks and dips, are left out.", "A reflectance is a flat surface's at normal incidence, and the colour is that of its mirror reflection in daylight. They and ε are means over polarisations. The film is free-standing and has that mean ε, and the sunlight is AM1.5G. The sphere is far smaller than the wavelength, and a value for a range is a mean over photon energy.", "These are the figures of the magnetic order that is given, and can change much with that order. The plasma energy and colour can be far off if the moments are false.", "The lowest plasmon is taken as the first energy at which ε₁ rises through zero with an ε₂ under 2, or under 5 if that zero is sharp. The strongest peak of energy loss can lie far higher. Over 8 eV ε₁ often grazes zero, so the plasmon can be many eV wide, and another zero could have counted. Its energy hasn't been tested against measurement.", "The remaining notes are on the crystal's structure and ground state.", "r²SCAN puts the magnetic metals Cr, Fe and Co too low in energy beside many of their compounds, so one that has been made can seem unstable, most of all where that element is among its competing phases.", "r²SCAN can give a metal moments that are too large, or that the real one lacks, and can choose the wrong order."], "structure": {"cell": {"a": 4.826, "c": 3.393}, "sites": [["Y", "2e", 0, 0.5, 0.5], ["Co", "1a", 0, 0, 0], ["Rh", "1c", 0.5, 0.5, 0]], "relaxed_in": "r²SCAN", "starting_structure": "a calculated one from the Alexandria database"}, "values": {"unscreened_plasma_energy_of_free_electrons_eV": 1.98, "least_unscreened_plasma_energy_over_polarisations_eV": 1.59, "polarisation_of_plasmon_and_onset": "along c", "lowest_plasmon_eV": 10.57, "interband_onset_eV": null, "reflectance_percent": {"450 nm": 48, "550 nm": 51, "633 nm": 57, "650 nm": 57}, "permittivity_at_633_nm": {"ε1": -4.0, "ε2": 20}, "interband_ε2": {"0.5 eV": 46, "0.75 eV": 55, "1 eV": 48, "1.25 eV": 38, "1.5 eV": 29, "2 eV": 19, "3 eV": 12, "5 eV": 8.4}, "plasmonic_quality_−ε1/ε2_at_633_nm": 0.2, "colour_CIELAB": {"L*": 77, "a*": 4, "b*": 5, "C*": 6}, "sunlight_absorbed_by_an_opaque_piece_percent": 43, "daylight_through_a_10_nm_film_percent": 29, "width_of_hyperbolic_range_eV": 0.0, "absorption_of_a_small_sphere_in_water_um2_per_um3": {"400 to 700 nm": 18, "700 to 1350 nm": 4.7}, "mean_interband_ε2_from_800_to_2500_nm": 45}, "ground_state": {"method": "r²SCAN", "program": "dft", "energy_above_hull_meV_per_atom": 37, "magnetic_order": "antiferromagnetic"}, "notes_on_the_results": {"notes": ["The free electrons' plasma energy is 1.98 eV (1.6 across c and 2.6 along c). The plasmon is given for light polarised along c, where the crystal conducts best. That polarisation's ε₁ first rises through zero at 0.48 eV, but with an ε₂ of 69 that is too damped to count as a plasmon. The lowest zero that is sharp, or has little loss, is the plasmon at 10.57 eV.", "Up to 8 eV, the mean ε₂ of the transitions between bands has a local peak of 55 at 0.7 eV. For light polarised along c, the ε₂ of the transitions between bands is already over 1 at 0.3 eV, the lowest energy that is looked at, so no onset is given. A clear window, in which it stays under 1 just above the plasmon, is looked for only where the plasmon lies under 5 eV.", "At 633 nm, by axis, ε is −5.6 + 22i across c and −0.93 + 15i along c. Depending on the polarisation, it reflects 60% across c and 50% along c, a contrast of 10 points.", "The absorption of a small sphere of it in water has no strong, clear peak between 0.5 and 5 eV, but rises to 60 μm² per μm³ by 5 eV. The sphere's plasmon needs ε₁ near −3.5 and a small ε₂.", "From 0.73 eV to 1.44 eV, ε₁ is negative for one polarisation and positive for another, and that is the widest of several such stretches. But to count as hyperbolic it has to be larger in size than ε₂ in both, and no such range is 0.05 eV wide. Within that stretch it comes nearest at 1.07 eV, where ε is 14 + 49i across c and −11 + 41i along c."]}, "run_times": {"this_property": ["r²SCAN single point with independent-particle optics (8 atoms, 500 k-points, 143 bands, k·p interpolation between the k-points, spin-polarised): 6.6 min on 4 vCPUs (Intel Xeon)."]}}